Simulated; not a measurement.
{"formula": "Er2Ni2Sn", "space_group": "P4/mbm", "property": "optical response and colour of a metal", "method": {"name": "r²SCAN", "program": "our DFT code", "known_error": "In our tests on 21 metals, its reflectance near 633 nm missed the measured one by 4 percentage points in the median, but by 19 to 28 in copper, TiN and AuAl₂, and in an earlier test by 38 in VN."}, "notes": ["The spectrum is that of independent particles, without local fields or spin–orbit coupling. The free electrons' damping isn't calculated, but taken as 0.1 eV. The transitions between bands are smeared by 0.1 eV, and their lifetimes, which would smooth peaks and dips, are left out.", "A reflectance is a flat surface's at normal incidence, and the colour is that of its mirror reflection in daylight. They and ε are means over polarisations. The film is free-standing and has that mean ε, and the sunlight is AM1.5G. The sphere is far smaller than the wavelength, and a value for a range is a mean over photon energy.", "The 4f electrons of Er are held in the core, so every transition from or to them is missing.", "The lowest plasmon is taken as the first energy at which ε₁ rises through zero with an ε₂ under 2, or under 5 if that zero is sharp. The strongest peak of energy loss can lie far higher. Over 8 eV ε₁ often grazes zero, so the plasmon can be many eV wide, and another zero could have counted. Its energy hasn't been tested against measurement.", "The remaining notes are on the crystal's structure and ground state.", "A real form can lie above another if it is made at high pressure or temperature. DFT can also misrank two forms, as r²SCAN puts rutile above anatase, and hcp Co above bcc.", "Er is calculated as trivalent, with its 4f electrons held in the core, so their moment and levels are left out. Its PAW file is pslibrary's, regenerated with an added f projector that was set by agreement with VASP.", "The ground state's values with spin–orbit coupling are our DFT code's without it, plus the changes that VASP finds in r²SCAN, since our DFT code can't add it with our PAW files that hold 4f electrons in the core."], "values": {"unscreened_plasma_energy_of_free_electrons_eV": 4.17, "least_unscreened_plasma_energy_over_polarisations_eV": 3.32, "polarisation_of_plasmon_and_onset": "along c", "lowest_plasmon_eV": 15.19, "interband_onset_eV": null, "reflectance_percent": {"450 nm": 52, "550 nm": 54, "633 nm": 57, "650 nm": 57}, "permittivity_at_633_nm": {"ε1": -2.3, "ε2": 19}, "interband_ε2": {"0.5 eV": 51, "0.75 eV": 59, "1 eV": 30, "1.25 eV": 26, "1.5 eV": 26, "2 eV": 19, "3 eV": 13, "5 eV": 7.1}, "plasmonic_quality_−ε1/ε2_at_633_nm": 0.12, "colour_CIELAB": {"L*": 79, "a*": 2, "b*": 3, "C*": 3}, "sunlight_absorbed_by_an_opaque_piece_percent": 40, "daylight_through_a_10_nm_film_percent": 25, "width_of_hyperbolic_range_eV": 0.0, "absorption_of_a_small_sphere_in_water_um2_per_um3": {"400 to 700 nm": 17, "700 to 1350 nm": 5.2}, "mean_interband_ε2_from_800_to_2500_nm": 38}, "structure": {"cell": {"a": 7.263, "c": 3.601}, "sites": [["Er", "4g", 0.1734, 0.6734, 0], ["Ni", "4h", 0.3796, 0.8796, 0.5], ["Sn", "2b", 0, 0, 0.5]], "relaxed_in": "r²SCAN", "starting_structure": "a calculated one from the Materials Project"}, "ground_state": {"method": "r²SCAN", "program": "our DFT code", "energy_above_hull_meV_per_atom": 18, "magnetic_order_without_4f_moments": "none"}, "notes_on_the_results": {"notes": ["The free electrons' plasma energy is 4.17 eV (3.3 across c and 5.5 along c). The plasmon is given for light polarised along c, where the crystal conducts best. With the transitions between bands, the lowest plasmon lies at 15.19 eV, where that polarisation's ε₁ rises through zero and ε₂, with the free electrons' part, is 0.42.", "Up to 8 eV, the mean ε₂ of the transitions between bands has a local peak of 62 at 0.7 eV. For light polarised along c, the ε₂ of the transitions between bands is already over 1 at 0.3 eV, the lowest energy that is looked at, so no onset is given. A clear window, in which it stays under 1 just above the plasmon, is looked for only where the plasmon lies under 5 eV.", "At 633 nm, by axis, ε is 1.3 + 21i across c and −9.4 + 17i along c. Depending on the polarisation, it reflects 53% across c and 64% along c, a contrast of 11 points.", "The absorption of a small sphere of it in water has no strong, clear peak between 0.5 and 5 eV, but rises to 78 μm² per μm³ by 5 eV. The sphere's plasmon needs ε₁ near −3.5 and a small ε₂.", "From 1.28 eV to 1.60 eV, ε₁ is negative for one polarisation and positive for another, and that is the widest of several such stretches. But to count as hyperbolic it has to be larger in size than ε₂ in both, and no such range is 0.05 eV wide. Within that stretch it comes nearest at 1.43 eV, where ε is 2.8 + 26i across c and −11 + 29i along c.", "The remaining notes are on the crystal's structure and ground state.", "The crystal lies 18 meV per atom above another structure of this formula, one from OQMD in space group Cmmm."]}, "run_times": {"this_property": ["Our DFT code, r²SCAN single point with independent-particle optics (10 atoms, 300 k-points, 96 empty bands): 23 min on 4 vCPUs (AMD EPYC)."]}}